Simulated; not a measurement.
{"formula": "BiVO4", "space_group": "I4_1/a", "property": "point defect", "of": {"defect": "Pb on Bi's site"}, "method": {"name": "DD-RSH-CAM supercell at one k-point, with the atoms held where r²SCAN left them after a search in PBEsol, and corrected for its size", "program": "VASP 6.6.1, with our DFT code for the band gap and the permittivities, and pydefect 0.10.1 for the correction", "known_error": "Four deep acceptors' levels were 0.4 to 1.2 eV deeper than measured."}, "notes": ["Charges from +1 to −1 were calculated, in a supercell of 60 atoms whose images lie 10.0 Å apart. There, at one mean-value k-point, away from Γ, VASP relaxed seven defect structures with PBEsol, and then, with r²SCAN, the best at each charge that the defect held. A relaxation stops, often at its first step in the second functional, once it is predicted to gain under 4 meV more in the first or 8 meV in the second, and that gain is counted. One that runs out of steps may have up to 50 meV left. The size correction (after Kumagai and Oba) uses a static permittivity of 67 to 90 by axis.", "Spin–orbit coupling is left out, and could move a level in the 6p shell of Pb by half an eV or more, though hardly one in its 6s shell.", "Only the nearest neighbours are listed, so longer bonds may be left out.", "The remaining notes are on the crystal's structure and ground state.", "With spin–orbit coupling a gap in r²SCAN is usually too narrow, so it needn't be nearer the real one than the gap without."], "caution": "Some of these results are doubtful; see the notes after them.", "values": {"host_band_gap_eV": 3.9, "stable_charges": [1, -1], "transition_levels": [{"charges": "+1/-1", "above_valence_band_eV": 1.05, "below_conduction_band_eV": 2.85}]}, "structure": {"origin_choice": 2, "cell": {"a": 5.121, "c": 11.621}, "sites": [["Bi", "4a", 0, 0.25, 0.125], ["V", "4b", 0, 0.25, 0.625], ["O", "16f", 0.1391, 0.0011, 0.7037]], "relaxed_in": "r²SCAN", "starting_structure": "a measured one from the Crystallography Open Database"}, "ground_state": {"method": "r²SCAN", "program": "our DFT code", "energy_above_hull_meV_per_atom": 0, "magnetic_order": "none"}, "notes_on_the_results": {"notes": ["VASP then ran DD-RSH-CAM on three of the defect's structures and on the perfect cell, with the atoms held. Those are the states that were stable in r²SCAN or might become so, and the hybrid hasn't tested any other charge. The valence-band top is the perfect cell's highest level, moved by r²SCAN's step from its k-point to the true top, and the gap of 3.9 eV is DD-RSH-CAM's by our DFT code. These values leave out spin–orbit coupling, which narrows the ground state's gap by 0.14 eV. DD-RSH-CAM's share of exact exchange falls from 100% at short range to 16% at long range, which is the inverse of the crystal's electronic permittivity, and is half way between at 0.4 Å. Where a band edge is made of d levels whose shell isn't full, DD-RSH-CAM's gap can be far too wide: by 1 to 3 eV in the monoxides from MnO to NiO (Liu et al., 2020, J. Phys.: Condens. Matter 32, 015502). In our tests it is 0.7 eV too wide in TiO₂, whose shell is empty, and in LiCoO₂, whose cobalt has no moment, it is 6.5 eV where HSE06 gives 4.2.", "As the Fermi level rises through the gap, the defect's charge goes from +1 to −1. (+1/−1) lies 1.05 eV above the valence-band top and 2.85 eV below the conduction-band bottom. It takes more than one electron at once (negative U), and there the charge 0 lies 0.18 eV higher.", "Counting from the valence-band top, the study from r²SCAN's energies, in HSE06's gap of 3.3 eV, has (+1/−1) at 0.92 eV. That puts (+1/−1) 2.36 eV below HSE06's conduction-band bottom.", "At a charge of −1, it has 8 O at 2.55 Å, where Bi had 8 O at 2.43 to 2.47 Å. At a charge of +1, it has 8 O at 2.31 to 2.41 Å, where Bi had 8 O at 2.43 to 2.47 Å.", "At a charge of +1, DD-RSH-CAM leaves a force of 0.7 eV/Å, net of any in the perfect cell, on an atom, so that state might gain up to some tenths of an eV by relaxing.", "The remaining notes are on the crystal's structure and ground state.", "The crystal's relaxation began in space group C2/c with 12 atoms in the primitive cell, and ended within 0.03 Å of the higher symmetry of space group I4_1/a.", "Without spin–orbit coupling, a wide gap in r²SCAN of an oxide of Bi is typically within about 10% of the measured edge of absorption."]}, "run_times": {"this_property": ["Our DFT code, r²SCAN DFPT permittivity and Born charges with their ground state (12 atoms, 128 k-points, further k-points of its own for the field's response): 12 s on 16 vCPUs (AMD EPYC).", "Our DFT code, RPA@r²SCAN dielectric matrix at one q-point with its ground state (12 atoms, 9 k-points, 636 empty bands, 150 eV screening cutoff): 10 s on 16 vCPUs (AMD EPYC).", "Our DFT code, DD-RSH-CAM single point (12 atoms, 75 k-points): 40 s on 16 vCPUs (AMD EPYC).", "Our DFT code, DD-RSH-CAM's screened stand-in single point with band energies (12 atoms, 75 k-points, bands at 5 k-points): 59 s on 16 vCPUs (AMD EPYC).", "Our DFT code, r²SCAN single point (12 atoms, 75 k-points): 6 s on 4 vCPUs (AMD EPYC).", "Our DFT code, HSE06 single point with band energies (12 atoms, 75 k-points, bands at 5 k-points): 73 s on 16 vCPUs (AMD EPYC).", "Our DFT code, r²SCAN single point with band energies (12 atoms, 128 k-points, bands at 4 k-points): 7 s on 4 vCPUs (AMD EPYC).", "Our DFT code, r²SCAN DFPT Γ-point phonons, permittivity and Born charges with their ground state (12 atoms, 128 k-points, further k-points of its own for the field's response): 29 s on 16 vCPUs (AMD EPYC).", "Our DFT code, r²SCAN DFPT Γ-point phonons with their ground state (12 atoms, 432 k-points): 52 s on 16 vCPUs (Intel Xeon).", "pydefect, finite-size charge corrections, 8 runs: 2 to 3 s each on 4 vCPUs, summing to 18 s.", "Its runs, timed or not, include those on the perfect crystal, and the semilocal search for the defect's structures."]}}